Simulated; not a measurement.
{"formula": "La3Pd3Ge", "space_group": "Imm2", "property": "electron–phonon coupling and superconductivity", "method": {"name": "Harmonic phonons and their coupling to the electrons by linear response in r²SCAN, without spin–orbit coupling, and then the isotropic Eliashberg equations, with an assumed μ* of 0.13, the conventional value (arXiv:cond-mat/9604124), which we take at the phonons' root mean square energy", "program": "dft", "known_error": "In our tests on 39 superconductors it gave 0.3 to 5.5 times the measured transition temperature, and typically 1.3 times, on 20 its λ was typically 1.5 times the value inferred from experiment, and a few metals that hardly superconduct, or don't, got transitions of up to 12 K."}, "notes": ["The mesh of phonons stands for a supercell 13 Å wide. The electrons' smearing of 0.4 eV, with which the phonons were calculated, can hide a weak charge-density wave. For the sums over the Fermi surface, the phonons and their coupling were interpolated onto a much denser mesh.", "Our own script gets the gap at 0 K, which is Δ and not 2Δ, from the isotropic transition by Mitrović's fit, the coherence length from that gap, and the penetration depth from λ and the plasma energy, as means over directions for a crystal without defects."], "caution": "Some of these results are doubtful; see the notes after them.", "values": {"electron_phonon_coupling_lambda": 0.48, "lambda_by_the_element_that_moves": {"La": 0.24, "Pd": 0.2, "Ge": 0.04}, "three_lowest_branches_share_of_lambda_percent": 36, "most_strongly_coupled_share_of_the_zone_that_gives_half_of_lambda_percent": 41, "superconducting_temperature_K": 0.47, "superconducting_temperature_at_other_mu_star_K": {"0.10": 0.85, "0.16": 0.23}, "superconducting_temperature_anisotropic_K": 0.57, "superconducting_temperature_by_mcmillans_formula_K": 0.55, "superconducting_temperature_by_allen_and_dynes_formula_K": 0.56, "superconducting_gap_meV": 0.072, "london_penetration_depth_nm": 87, "coherence_length_nm": 750, "sommerfeld_coefficient_with_phonon_enhancement_mJ_per_K2_per_mol_of_formula_units": 12, "states_of_both_spins_at_fermi_level_per_eV_per_atom": 0.5, "plasma_energy_eV": 2.8, "root_mean_square_fermi_speed_1e6_m_per_s": 0.38, "coupling_weighted_logarithmic_mean_phonon_energy_meV": 7.8, "coupling_weighted_root_mean_square_phonon_energy_meV": 9.8, "lambda_times_mean_square_phonon_energy_meV2": 47, "phonon_energy_below_which_half_of_lambda_lies_meV": 8.3, "highest_phonon_energy_meV": 28}, "structure": {"cell": {"a": 4.19, "b": 4.349, "c": 19.058}, "sites": [["La", "2a", 0, 0, 0], ["La", "2a", 0, 0, 0.3626], ["La", "2b", 0, 0.5, 0.1797], ["Pd", "2a", 0, 0, 0.5383], ["Pd", "2a", 0, 0, 0.8368], ["Pd", "2b", 0, 0.5, 0.7479], ["Ge", "2b", 0, 0.5, 0.6175]], "relaxed_in": "r²SCAN", "starting_structure": "a calculated one from the Alexandria database"}, "ground_state": {"method": "r²SCAN", "program": "dft", "energy_above_hull_meV_per_atom": 37, "magnetic_order": "none"}, "notes_on_the_results": {"notes": ["The density of states is averaged over much less than 0.1 eV, and a mean over that range differs from it.", "The anisotropic transition temperature is from equations that let the gap vary over the Fermi surface, and follow the density of states away from the Fermi level. At a quarter of that temperature, the middle 90% of the states at the Fermi level have gaps of 0.049 to 0.105 meV, a spread of 71% of their mean. With a transition under 1 K, that spread is unsure, and isn't among the values.", "With an eighth of the points on the mesh for the Fermi surface, λ comes out within 1%, and the transition within 0.1 K. The full mesh's density of states is within 3% of the converged one. The phonons' own mesh wasn't refined. The phonons were calculated directly at none of the wavevectors that would double the primitive cell, so an instability there could be missed."]}, "run_times": {"this_property": ["r²SCAN single point, 2 runs (7 atoms): 5 s (64 k-points) and 18 s (512 k-points) on 4 vCPUs (AMD EPYC).", "r²SCAN relaxation (7 atoms, 243 k-points, 2 steps): 5 s on 16 vCPUs (AMD EPYC).", "r²SCAN DFPT electron–phonon coupling with its ground state, Boltzmann resistivity and Eliashberg equations (7 atoms, 243 k-points, 9-point q-mesh, 4,608-point fine k- and q-mesh): 32 min on 60 vCPUs (Intel Xeon).", "Together these used 32 vCPU-hours."]}}